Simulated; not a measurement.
{"formula": "Nb5Sn2Ge", "space_group": "I4/mcm", "property": "orbital make-up of the electronic states", "method": {"name": "r²SCAN, with Löwdin's projections of the states", "program": "our DFT code", "known_error": "In our tests on 61 crystals, our DFT code and VASP agreed within 0.05 eV on a centre and 1 point on a share nine times in ten, but another choice of orbitals often changes a share by 10 to 60% of itself, and typically moves a centre by 0.1 eV, or by 0.3 for an early metal's d and 0.7 for a metal's p."}, "notes": ["Our DFT code projects the states on free atoms' orbitals, made orthogonal by Löwdin's method, and our own script averages over energy, so counts and shares are approximate.", "A shell's centre is the mean energy of the middle 80% of its filled states, over all its element's atoms, and its marks are the means around their 10% and 90% points. Its count includes its share of the bonds, so a formally empty shell has one too.", "Energies are from the Fermi level, and states are counted down to −17 eV. A shell may have gaps between its marks, so its centre is a mean and needn't be a level. Weight in a distant band can pull a mark far out, and the centre too.", "Densities of states are of both spins, and are converged to about 5%, except beside narrow peaks and in dips. Those at the Fermi level are averaged over about 0.1 eV, so beside a steep edge they take in its tail.", "The rest of the states lies in shells that aren't named, such as most elements' outer s, or in no orbital, as between the atoms. Most metals' empty p shells aren't projected on, so their neighbours' counts and shares take in part of that weight.", "These states are calculated without spin–orbit coupling, which would split Sn 5p."], "structure": {"cell": {"a": 10.638, "c": 5.184}, "sites": [["Nb", "4b", 0, 0.5, 0.25], ["Nb", "16k", 0.0706, 0.2173, 0], ["Sn", "8h", 0.169, 0.669, 0], ["Ge", "4a", 0, 0, 0.25]], "relaxed_in": "r²SCAN", "starting_structure": "a calculated one, made by putting other elements into a structure from the Materials Project or the Crystallography Open Database and relaxing it with the learned potential PET-OMat"}, "values": {"filled_shells": {"Nb 4d": {"electrons_per_atom": 4.3, "centre_eV": -2.21, "lower_mark_eV": -5.3, "upper_mark_eV": -0.5}, "Sn 5s": {"electrons_per_atom": 1.2, "centre_eV": -8.49, "lower_mark_eV": -9.5, "upper_mark_eV": -5.5}, "Sn 5p": {"electrons_per_atom": 2.8, "centre_eV": -3.39, "lower_mark_eV": -5.3, "upper_mark_eV": -1.6}, "Ge 4s": {"electrons_per_atom": 1.2, "centre_eV": -9.85, "lower_mark_eV": -11.8, "upper_mark_eV": -5.4}, "Ge 4p": {"electrons_per_atom": 2.8, "centre_eV": -4.05, "lower_mark_eV": -7.6, "upper_mark_eV": -2.1}}, "states_at_the_fermi_level_per_eV_per_atom": 0.55, "mean_states_per_eV_per_atom_in_ranges_from_the_fermi_level": {"−1.5 to 0 eV": 0.7, "−0.3 to 0 eV": 0.51, "0 to 0.3 eV": 0.52, "0 to 1.5 eV": 0.73}, "shares_at_the_fermi_level_percent": {"Nb 4d": 84, "Sn 5p": 7, "Ge 4p": 2, "Sn 5s": 1, "the rest": 7}, "states_at_the_fermi_level_per_eV_per_atom_of_its_element": {"Nb 4d": 0.73, "Sn 5s": 0.014, "Sn 5p": 0.14, "Ge 4s": 0.015, "Ge 4p": 0.08}}, "ground_state": {"method": "r²SCAN", "program": "our DFT code", "energy_above_hull_meV_per_atom": 0, "magnetic_order": "none"}, "notes_on_the_results": {"notes": ["Within 1.5 eV of the Fermi level the density of states, per eV and atom and averaged over about 0.1 eV, is highest (1.17) at −1.45 eV. Within 1.5 eV of the Fermi level it is lowest (0.49) at +0.15 eV."]}, "run_times": {"this_property": ["Our DFT code, r²SCAN single point with density of states (16 atoms, 8×8×8 k-mesh, 14×14×14 k-mesh for the density of states): 83 s on 16 vCPUs (AMD EPYC)."]}}